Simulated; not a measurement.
{"formula": "Ru2HfSn", "space_group": "Fm-3m", "property": "Mössbauer parameters", "of": {"nucleus": "119Sn"}, "method": {"name": "r²SCAN", "program": "dft", "known_error": "In our tests its isomer shifts missed 27 measured ones by 0.12 mm/s on average, and its splittings were typically a quarter off, and too large for tin(II)."}, "notes": ["The parameters are for atoms at rest. Velocities are for the γ ray of 23.87 keV.", "The isomer shift is against CaSnO₃ or SnO₂, from the density at the nucleus by a straight line that is fitted to the measured shifts of 27 sites. How well it ranks similar crystals hasn't been tested.", "The values leave out spin–orbit coupling."], "caution": "The crystal's structure or ground state is in some doubt; see the notes after the results.", "structure": {"cell": {"a": 6.403}, "sites": [["Ru", "8c", 0.25, 0.25, 0.25], ["Hf", "4a", 0, 0, 0], ["Sn", "4b", 0.5, 0.5, 0.5]], "relaxed_in": "r²SCAN", "starting_structure": "a calculated one from the Open Quantum Materials Database"}, "values": {"sites": {"Sn": {"isomer_shift_mm_per_s": 1.21, "quadrupole_splitting_mm_per_s": 0}}}, "ground_state": {"method": "r²SCAN", "program": "dft", "energy_above_hull_meV_per_atom": 0, "magnetic_order": "none"}, "notes_on_the_results": {"notes": ["By Löwdin's projections, Sn's valence shell holds 1.21 s and 2.81 p electrons. These counts move charge from anions to cations, so they compare only between sites with like neighbours, and to about 0.03 electron. In a few test crystals an s electron was worth about +3.6 mm/s of shift, and a p electron −0.4.", "The remaining notes are on the crystal's structure and ground state.", "The ground state's bands, in r²SCAN, touch or overlap only slightly, and that functional can close a real gap."]}, "run_times": {"this_property": ["r²SCAN single point with electric field gradients, 2 runs (4 atoms): 16 s (18×18×18 k-mesh) and 33 s (25×25×25 k-mesh) on 4 vCPUs (AMD EPYC).", "r²SCAN single point (4 atoms, 15×15×15 k-mesh): 11 s on 4 vCPUs (AMD EPYC).", "Together these used 4.0 vCPU-minutes."]}}